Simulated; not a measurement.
{"formula": "K2WCl6", "space_group": "C2/m", "property": "band gap", "method": {"name": "HSE06, without phonons or spin–orbit coupling", "program": "dft", "known_error": "In our one test on a magnet of a 4d or 5d metal HSE06's gap was about 2 eV wider than the measured one, and in 44 magnetic insulators of 3d metals it missed by 0.7 eV on average."}, "notes": ["Those differ slightly, which adds to the error of any difference between the runs, and can by itself fail a check.", "Whether the gap is direct is judged in the zone of the magnetic cell, which is twice as large as the crystal's primitive cell and folds its bands.", "Spin–orbit coupling, which is left out, may change this gap.", "An atomic sphere holds only a third to three quarters of a 4d or 5d ion's spin.", "The remaining notes are on the crystal's structure and ground state.", "The magnetic orders were compared without spin–orbit coupling, which is strong on W, and can change which is lowest.", "r²SCAN+U+rVV10 can choose the wrong magnetic order, or give one to a crystal that really has none.", "With a U, an order of the d orbitals can distort a crystal far more than it really does."], "caution": "The crystal's structure or ground state is in some doubt; see the notes after the results.", "values": {"band_gap_eV": 1.3, "gap_type": "indirect", "least_direct_gap_eV": 1.51, "band_gap_with_spin_orbit_eV": null, "sizes_of_the_largest_moments_within_atomic_spheres_μB": {"W": 1.21}}, "structure": {"cell": {"a": 11.805, "b": 6.932, "c": 7.177, "beta": 126.92}, "sites": [["K", "4i", 0.2476, 0, 0.7411], ["W", "2a", 0, 0, 0], ["Cl", "4i", 0.2487, 0, 0.299], ["Cl", "8j", 0.029, 0.2426, 0.7924]], "relaxed_in": "r²SCAN+U+rVV10 (U = 3 eV on W)", "starting_structure": "a calculated one from the Materials Project"}, "ground_state": {"method": "r²SCAN+U+rVV10", "program": "dft", "energy_above_hull_meV_per_atom": 0, "band_gap_eV": 1.6, "band_gap_with_spin_orbit_eV": 1.59, "magnetic_order": "antiferromagnetic"}, "notes_on_the_results": {"notes": ["HSE06 with spin–orbit coupling isn't set up here for magnets. The change that the coupling makes in r²SCAN+U+rVV10 would leave a gap of 1.29 eV, but what it does to this partly filled shell there needn't hold in HSE06.", "The remaining notes are on the crystal's structure and ground state.", "The crystal's relaxation began in space group Fm-3m with 9 atoms in the primitive cell, and didn't keep that symmetry.", "The gap in r²SCAN+U+rVV10 may be too narrow, but a U on Mo or W can also open a gap in a crystal that is really a metal."]}, "run_times": {"this_property": ["HSE06 single point with band energies (18 atoms, 18 k-points, bands at 7 k-points, spin-polarised): 84 s on 16 vCPUs (AMD EPYC).", "PBEsol+U single point, 2 runs (18 atoms, 8 k-points, spin-polarised): 7 to 12 s each on 4 vCPUs.", "PBEsol+U search for the lowest filling of the orbitals (18 atoms, 8 k-points, spin-polarised, light settings): 65 s on 4 vCPUs (Intel Xeon).", "HSE06 single point with band energies (18 atoms, 18 k-points, bands at 7 k-points, spin-polarised): 12 min on 16 vCPUs (AMD EPYC).", "Together these used 3.6 vCPU-hours."]}}